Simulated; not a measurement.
{"formula": "Na2MoO2F4", "space_group": "P2_1/c", "property": "large polarons", "method": {"name": "r²SCAN, by Fröhlich's model and Feynman's solution of it, from the band masses, the Born charges and the vibrations at Γ", "program": "dft", "known_error": "In our tests on six simple semiconductors and halides, the electrons' coupling lay within 20% of the value that follows from measurements in five (listed by Devreese, arXiv:cond-mat/0004497) and was half of it in CuCl (whose measured phonon we took from memory), and holes, edges of d or f bands and compounds of Pb, Bi or Po weren't tested."}, "notes": ["Masses are in electron masses, at the polar phonons' energy from each band edge, and α is the Fröhlich coupling. The model leaves out short-range forces, which can trap a carrier whatever its α.", "Here k is in the reciprocal vectors of the cell that is given.", "The remaining notes are on the crystal's structure and ground state.", "In a wide-gap oxide of Ti, V, Nb, Ta, Mo or W, the gap in r²SCAN is typically 0 to 15% below the measured edge of absorption, by our tests."], "caution": "Some of these results are doubtful; see the notes after them.", "values": {"electron_frohlich_coupling": null, "electron_polaron_binding_meV": null, "electron_polaron_mass_m_e": null, "hole_frohlich_coupling": 12.3, "hole_polaron_binding_meV": null, "hole_polaron_mass_m_e": null, "mean_longitudinal_polar_phonon_meV": 48}, "structure": {"cell": {"a": 5.483, "b": 5.68, "c": 16.327, "beta": 91.35}, "sites": [["Na", "4e", 0.2276, 0.2233, 0.119], ["Na", "4e", 0.2399, 0.7205, 0.7492], ["Mo", "4e", 0.2783, 0.2219, 0.3824], ["O", "4e", 0.1685, 0.2368, 0.4785], ["O", "4e", 0.4503, 0.6309, 0.6108], ["F", "4e", 0.0159, 0.5339, 0.1644], ["F", "4e", 0.0863, 0.0169, 0.8374], ["F", "4e", 0.3554, 0.172, 0.2563], ["F", "4e", 0.409, 0.5917, 0.8879]], "relaxed_in": "r²SCAN", "starting_structure": "a calculated one from the Materials Cloud three-dimensional crystals database, as copied in the data set Massive Atomic Diversity"}, "ground_state": {"method": "r²SCAN", "program": "dft", "energy_above_hull_meV_per_atom": 0, "magnetic_order": "none"}, "notes_on_the_results": {"notes": ["ε∞ is 2.24 and ε₀ is 5.35, and 1/ε∞ − 1/ε₀, as a mean over directions, is 0.259. The longitudinal polar modes that screen most lie between 25 and 119 meV. One mean stands for them only roughly.", "Electrons, at a point near k = (0.49, 0.23, 0.01): by our interpolation, one of their bands is flat, or curves the other way, in some direction, so no mass is given, and the model isn't applied.", "Holes, at the zone-boundary point k = (0.5, 0, 0): the conductivity mass is 9.9, and α uses ⟨√m⟩² = 7.4. Summed over the polar modes, α is 12.27, and with a mean phonon of 48 meV the length √(ħ/2mω) is 3.3 Å. The polaron is bound by 908 meV, and its mass is 3300. By direction and band, the masses run from about 4.1 to 13 or more, so one mass stands for them only roughly. The polaron's binding and mass count as no value, since so strongly coupled a carrier may well trap itself and hop, which a large polaron's model doesn't describe.", "Each band within 0.12 eV of an edge is calculated out to 0.4 Å⁻¹ from it, and interpolated smoothly between the calculated directions. The conductivity mass is from the carriers' mean squared speed in those bands, by Boltzmann's weights. Their kT is set to two fifths of the phonons' energy, so that a parabolic band's current would be carried at that energy.", "For the coupling and the range of masses, a band is taken as a parabola in each direction, which understates α and the polaron's mass where it flattens further out. Where it doesn't reach the phonons' energy, the parabola is fitted where it comes nearest to that, and is rough. In the coupling, a split-off band counts by its Boltzmann factor at 300 K, or is left out if it's over 0.04 eV away and flat in some direction. A polaron's mass is the conductivity mass times the factor that Feynman's whole solution gives for the ellipsoid that best fits its band.", "The lowest vibration at Γ, at 20 cm⁻¹, is too near zero to tell whether the crystal would distort."]}, "run_times": {"this_property": ["r²SCAN DFPT Γ-point phonons, permittivity and Born charges with their ground state (36 atoms, 18 k-points, further k-points of its own for the field's response): 1.7 min on 16 vCPUs (Intel Xeon).", "r²SCAN single point with band energies, 2 runs (36 atoms, 18 k-points): 45 s (bands at 105 k-points) and 1.9 min (bands at 393 k-points) on 16 vCPUs (Intel Xeon).", "r²SCAN single point with band energies (36 atoms, 18 k-points, bands at 1 k-point): 23 s on 4 vCPUs (Intel Xeon).", "Together these used 71 vCPU-minutes."]}}